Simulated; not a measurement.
{"formula": "Ca4Al6O13", "space_group": "I-43m", "property": "point defect", "of": {"defect": "O vacancy", "site": ["O", "2a", 0, 0, 0]}, "method": {"name": "HSE06 supercell at one k-point, with the atoms held where r²SCAN left them after a search in PBEsol, and corrected for its size", "program": "VASP 6.6.1, with our DFT code for the band gap and the permittivities, and pydefect 0.10.1 for the correction", "known_error": "Seven anion vacancies' levels were 0.5 eV from measured ones on average."}, "notes": ["Charges from +2 to 0 were calculated, in a supercell of 92 atoms whose images lie 12.4 Å apart. There, at one mean-value k-point, away from Γ, VASP relaxed seven defect structures with PBEsol, and then, with r²SCAN, the best at each charge that the defect held. A relaxation stops, often at its first step in the second functional, once it is predicted to gain under 4 meV more in the first or 8 meV in the second, and that gain is counted. One that runs out of steps may have up to 50 meV left. The size correction (after Kumagai and Oba) uses a static permittivity of 6.4. Of two sites it is on the one that is lowest at a charge of +2, by 0.56 eV in PBEsol. Its other charges were started only there, and on another site its levels may differ.", "The remaining notes are on the crystal's structure and ground state.", "The gap in r²SCAN is typically 20 to 30% too narrow, by our tests."], "caution": "Some of these results are doubtful; see the notes after them.", "structure": {"cell": {"a": 8.795}, "sites": [["Ca", "8c", 0.1538, 0.1538, 0.1538], ["Al", "12d", 0.25, 0.5, 0], ["O", "2a", 0, 0, 0], ["O", "24g", 0.1397, 0.1397, 0.4101]], "relaxed_in": "r²SCAN", "starting_structure": "a calculated one from the Materials Project"}, "values": {"host_band_gap_eV": 5.56, "stable_charges": [2, 1, 0], "further_charges_may_be_stable": true, "transition_levels": [{"charges": "+2/+1", "above_valence_band_eV": 1.77, "below_conduction_band_eV": 3.79}, {"charges": "+1/0", "above_valence_band_eV": 3.73, "below_conduction_band_eV": 1.83}]}, "ground_state": {"method": "r²SCAN", "program": "our DFT code", "energy_above_hull_meV_per_atom": 38, "magnetic_order": "none"}, "notes_on_the_results": {"notes": ["VASP then ran HSE06 on three of the defect's structures and on the perfect cell, with the atoms held. Those are the states that were stable in r²SCAN or might become so, and the hybrid hasn't tested any other charge. The valence-band top is the perfect cell's highest level, moved by r²SCAN's step from its k-point to the true top, and the gap of 5.6 eV is HSE06's by our DFT code.", "As the Fermi level rises through the gap, the defect's charge goes from +2 to +1, then 0. (+2/+1) lies 1.77 eV above the valence-band top and 3.79 eV below the conduction-band bottom. (+1/0) lies 3.73 eV above the valence-band top and 1.83 eV below the conduction-band bottom. No negative state was found to be stable in the gap.", "Counting from the valence-band top, the study from r²SCAN's energies, in the same gap, has (+2/+1) at 1.68 eV; (+1/0) at 3.80 eV.", "At a charge of +2, its 4 nearest Ca (at first 2.34 Å away) move about 0.45 Å outwards. At a charge of +1, with one unpaired electron and 71% of the atoms' spin on four Ca, its 4 nearest Ca (at first 2.34 Å away) move about 0.25 Å outwards. At a charge of 0, its 4 nearest Ca (at first 2.34 Å away) move about 0.1 Å outwards.", "No run was made at a negative charge, since the search stops where PBEsol shows no level of the defect's own for more electrons, so such a state isn't ruled out.", "HSE06 often makes so wide a gap too narrow, by a few tenths of an eV or, in the widest, by over 2 eV, so levels may lie further from one edge or both than is given, and one just inside the true gap may be missed.", "The remaining notes are on the crystal's structure and ground state.", "Learned potentials relaxed some other structures of this formula and put them higher, and DFT didn't calculate them, so one may still be lower."]}, "run_times": {"this_property": ["Our DFT code, r²SCAN single point (23 atoms, 3×3×3 k-mesh): 8 s on 4 vCPUs (AMD EPYC).", "Our DFT code, HSE06 single point with band energies (23 atoms, 3×3×3 k-mesh, bands at 1 k-point): 30 s on 16 vCPUs (AMD EPYC).", "Our DFT code, r²SCAN single point with band energies (23 atoms, 4×4×4 k-mesh, bands at 4 k-points): 10 s on 4 vCPUs (AMD EPYC).", "Our DFT code, r²SCAN DFPT Γ-point phonons, permittivity and Born charges with their ground state (23 atoms, 3×3×3 k-mesh, further k-points of its own for the field's response): 35 s on 16 vCPUs (AMD EPYC).", "pydefect, finite-size charge corrections, 9 runs: 2 to 3 s each on 4 vCPUs, summing to 22 s.", "Its runs, timed or not, include those on the perfect crystal, and the semilocal search for the defect's structures."]}}